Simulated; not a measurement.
{"material": "amorphous Si₀.₈Hf₀.₂O₂ on InAs", "family": "amorphous insulators on silicon, germanium and other cubic channels", "design": {"channel": "InAs", "host": "Si", "guest": "Hf", "share": 0.2, "nitrogen": 0}, "what": "one cell of amorphous Si₀.₈Hf₀.₂O₂", "formula": "Hf7O70Si28", "method": "Quenched from the melt with the learned potential PET-MAD, which also gave the vibrations, and relaxed with its cell in r²SCAN (our DFT code). The gap with vibrations is from one snapshot, so its difference from the gap at rest is noisy. A gap is at Γ. It passes over one filled level for every 20 anions, and up to as many empty ones that are spread over fewer than ten atoms. The optical permittivity is from r²SCAN in VASP.", "check_against_measurements": {"summary": "This method failed its check, against internal photoemission from one group on 12 channels and photoemission from seven groups on silicon. Between channels, a change in the insulator's conduction edge over the channel's valence edge was 0.68 eV off (root mean square), where 0.5 was allowed and predicting no change gives 0.70. A change of insulator was 0.69 eV off for electrons, against 0.64, and 0.87 for holes, against 0.92. Without silica, both were about twice as far off as predicting no change. Against internal photoemission, the conduction edges of insulators other than silica lay 0.5 eV too low on silicon, on average, and 0.5 eV too high on germanium. Barriers for holes were 0.7 eV too high on average, and Al₂O₃'s and HfO₂'s on silicon 0.9 to 2.3 eV too high. Nine of the alloy channels weren't compared, SiGe among them. The channel's gap, which the barrier for electrons subtracts, is unchecked, as are the density, the permittivity and the bonds.", "properties": {}}, "caveats": ["By our own rule, a cell is partly crystallised if its cations' strongest Bragg peak is over half a perfect crystal's. Glassy ones have 0.15 to 0.4 of it, and some lie between.", "The hybrid's gaps of these glasses can miss those of real films by about 2 eV either way. Silica's is 9.9 eV against a measured 8.9 (Afanas'ev and Stesmans, 2000)."], "quench_ps": 13.8, "partly_crystallised": false, "density_g_cm3": 3.176, "optical_permittivity_zz": 2.317, "gap_ev": {"r2scan": 5.39, "hse06": 6.458, "dielectric_dependent_pbe0": 9.042, "dielectric_dependent_pbe0_with_vibrations": 8.847}, "cations": {"Hf": {"anions_around": 5.571, "median_bond_angstrom": 2.026}, "Si": {"anions_around": 4.0, "median_bond_angstrom": 1.62}}, "largest_force_left_ev_angstrom": 0.036, "structure_from_learned_potential": {"lattice_angstrom": [[11.83, 0.0, 0.0], [0.0, 11.83, 0.0], [0.0, 0.0, 11.83]], "sites_fractional": [["Si", 0.8718, 0.8213, 0.9397], ["O", 0.6653, 0.1444, 0.1052], ["Si", 0.2402, 0.0163, 0.3155], ["Si", 0.1886, 0.8161, 0.0173], ["Hf", 0.1469, 0.4039, 0.6387], ["O", 0.4556, 0.2319, 0.1186], ["O", 0.6176, 0.5903, 0.9596], ["Si", 0.3124, 0.995, 0.7165], ["Si", 0.2769, 0.6549, 0.5788], ["O", 0.0142, 0.1145, 0.5571], ["Si", 0.9463, 0.4372, 0.1943], ["O", 0.6078, 0.621, 0.51], ["O", 0.4213, 0.9596, 0.6407], ["O", 0.8064, 0.0473, 0.4954], ["O", 0.3533, 0.7046, 0.2449], ["O", 0.2295, 0.2479, 0.0957], ["O", 0.5349, 0.5248, 0.3199], ["Si", 0.3568, 0.2323, 0.759], ["O", 0.2702, 0.5182, 0.6031], ["O", 0.3096, 0.8341, 0.0779], ["O", 0.3886, 0.6474, 0.013], ["Si", 0.0022, 0.436, 0.8952], ["O", 0.3404, 0.0611, 0.0477], ["Hf", 0.6864, 0.7252, 0.0921], ["Hf", 0.6921, 0.0114, 0.0071], ["O", 0.4011, 0.1862, 0.8786], ["Si", 0.5561, 0.9569, 0.6158], ["O", 0.0218, 0.4224, 0.5241], ["O", 0.8486, 0.3996, 0.1095], ["O", 0.0215, 0.1588, 0.0954], ["O", 0.4688, 0.2789, 0.6899], ["O", 0.3089, 0.9021, 0.3495], ["O", 0.484, 0.4819, 0.0989], ["O", 0.5866, 0.8226, 0.6076], ["Hf", 0.1113, 0.8078, 0.7651], ["O", 0.7804, 0.0561, 0.8736], ["O", 0.6846, 0.4159, 0.4346], ["Si", 0.579, 0.4778, 0.1993], ["Hf", 0.7383, 0.4552, 0.9961], ["O", 0.3196, 0.1139, 0.2579], ["O", 0.8968, 0.9495, 0.24], ["O", 0.173, 0.7014, 0.6528], ["Si", 0.3969, 0.7363, 0.1172], ["Si", 0.0945, 0.2724, 0.0794], ["O", 0.9761, 0.5702, 0.177], ["Si", 0.4105, 0.0567, 0.9325], ["O", 0.6572, 0.2559, 0.5814], ["O", 0.1187, 0.9307, 0.0067], ["Si", 0.5737, 0.501, 0.4495], ["O", 0.8373, 0.1466, 0.6862], ["O", 0.0612, 0.3658, 0.1743], ["O", 0.6608, 0.2221, 0.7927], ["O", 0.5386, 0.0159, 0.9466], ["Si", 0.7777, 0.8863, 0.2455], ["Si", 0.1188, 0.1701, 0.4838], ["O", 0.6982, 0.945, 0.3409], ["O", 0.0611, 0.3275, 0.9573], ["O", 0.6302, 0.3324, 0.9969], ["O", 0.8649, 0.44, 0.887], ["O", 0.1807, 0.2604, 0.5628], ["Si", 0.9684, 0.3464, 0.4271], ["O", 0.05, 0.2438, 0.3876], ["O", 0.1111, 0.7244, 0.0882], ["O", 0.4686, 0.7742, 0.4266], ["Si", 0.4826, 0.5531, 0.9777], ["Si", 0.3353, 0.168, 0.1325], ["O", 0.5299, 0.7618, 0.1262], ["O", 0.8947, 0.7048, 0.0204], ["O", 0.9519, 0.811, 0.8275], ["O", 0.6966, 0.9046, 0.1342], ["O", 0.4358, 0.5035, 0.8586], ["Si", 0.6069, 0.3031, 0.6995], ["O", 0.9107, 0.4137, 0.3262], ["Si", 0.6881, 0.0488, 0.4242], ["Hf", 0.0137, 0.9971, 0.1234], ["O", 0.577, 0.0248, 0.499], ["Si", 0.8821, 0.1369, 0.5606], ["O", 0.6408, 0.0176, 0.7045], ["Si", 0.3469, 0.7721, 0.3632], ["O", 0.774, 0.75, 0.2384], ["O", 0.2899, 0.3521, 0.7456], ["O", 0.0541, 0.4363, 0.7687], ["Si", 0.5223, 0.723, 0.5405], ["O", 0.3467, 0.9721, 0.8465], ["O", 0.2014, 0.7641, 0.89], ["Si", 0.5905, 0.2582, 0.108], ["O", 0.1937, 0.9338, 0.6945], ["O", 0.7336, 0.8126, 0.9406], ["O", 0.6878, 0.5505, 0.1518], ["O", 0.2943, 0.1297, 0.6971], ["O", 0.6155, 0.3454, 0.2134], ["O", 0.1983, 0.0734, 0.435], ["O", 0.1352, 0.9844, 0.239], ["Hf", 0.4308, 0.4635, 0.6948], ["O", 0.0437, 0.5501, 0.9624], ["O", 0.4771, 0.4485, 0.5277], ["Si", 0.0099, 0.637, 0.0629], ["O", 0.4136, 0.6699, 0.6187], ["O", 0.6027, 0.4355, 0.7196], ["O", 0.2656, 0.7005, 0.4508], ["Si", 0.7293, 0.1066, 0.7623], ["O", 0.8548, 0.2679, 0.4887], ["O", 0.6812, 0.1811, 0.3788], ["Si", 0.7101, 0.2866, 0.461], ["O", 0.8928, 0.9347, 0.0129]]}, "structure_after_r2scan": {"lattice_angstrom": [[11.467, -0.025, 0.088], [-0.025, 11.85, -0.004], [0.088, -0.004, 12.142]], "sites_fractional": [["Si", 0.8689, 0.8204, 0.9462], ["O", 0.6863, 0.1455, 0.0989], ["Si", 0.24, 0.0167, 0.3181], ["Si", 0.1884, 0.8265, 0.0226], ["Hf", 0.1436, 0.4016, 0.6442], ["O", 0.4658, 0.2223, 0.1166], ["O", 0.6175, 0.591, 0.968], ["Si", 0.3125, 0.9936, 0.7189], ["Si", 0.2774, 0.6527, 0.5801], ["O", 0.0126, 0.0955, 0.5265], ["Si", 0.9521, 0.4403, 0.199], ["O", 0.6118, 0.6221, 0.4926], ["O", 0.4155, 0.9413, 0.6422], ["O", 0.793, 0.0428, 0.4798], ["O", 0.3325, 0.6961, 0.2477], ["O", 0.2349, 0.2427, 0.0998], ["O", 0.5257, 0.5103, 0.3197], ["Si", 0.3606, 0.232, 0.7584], ["O", 0.2693, 0.5171, 0.6073], ["O", 0.312, 0.8338, 0.0837], ["O", 0.3778, 0.6391, 0.0214], ["Si", 0.0104, 0.4401, 0.9024], ["O", 0.3438, 0.0576, 0.0416], ["Hf", 0.6828, 0.7257, 0.0966], ["Hf", 0.7039, 0.0116, 0.0013], ["O", 0.3981, 0.19, 0.878], ["Si", 0.5525, 0.9537, 0.6101], ["O", 0.0185, 0.4223, 0.53], ["O", 0.8521, 0.4016, 0.117], ["O", 0.0152, 0.1679, 0.0972], ["O", 0.4783, 0.2807, 0.6956], ["O", 0.2938, 0.8941, 0.3479], ["O", 0.4826, 0.4756, 0.0989], ["O", 0.5944, 0.8244, 0.5862], ["Hf", 0.1116, 0.8076, 0.7705], ["O", 0.7883, 0.0425, 0.8591], ["O", 0.6889, 0.416, 0.4306], ["Si", 0.5766, 0.4737, 0.1995], ["Hf", 0.7411, 0.4568, 0.0053], ["O", 0.3287, 0.0997, 0.2498], ["O", 0.8722, 0.972, 0.2365], ["O", 0.1795, 0.7042, 0.6613], ["Si", 0.3857, 0.7264, 0.1248], ["Si", 0.0992, 0.2764, 0.0821], ["O", 0.9788, 0.5739, 0.1797], ["Si", 0.4149, 0.0609, 0.9277], ["O", 0.6656, 0.2598, 0.5806], ["O", 0.1211, 0.943, 0.0253], ["Si", 0.573, 0.4983, 0.4454], ["O", 0.8437, 0.1292, 0.669], ["O", 0.0711, 0.3715, 0.1748], ["O", 0.677, 0.218, 0.7851], ["O", 0.5488, 0.0279, 0.9386], ["Si", 0.7542, 0.8995, 0.2404], ["Si", 0.1253, 0.1694, 0.4835], ["O", 0.6647, 0.9555, 0.3301], ["O", 0.0719, 0.333, 0.9624], ["O", 0.6373, 0.3291, 0.9937], ["O", 0.8691, 0.4424, 0.8971], ["O", 0.1659, 0.25, 0.5815], ["Si", 0.9758, 0.3486, 0.4283], ["O", 0.069, 0.2539, 0.3905], ["O", 0.1075, 0.7328, 0.0885], ["O", 0.4631, 0.7699, 0.4167], ["Si", 0.4786, 0.5499, 0.9818], ["Si", 0.3415, 0.1589, 0.1301], ["O", 0.5222, 0.746, 0.1401], ["O", 0.888, 0.7031, 0.0257], ["O", 0.9507, 0.809, 0.8372], ["O", 0.6761, 0.9074, 0.1281], ["O", 0.4381, 0.5041, 0.8614], ["Si", 0.6208, 0.3034, 0.6997], ["O", 0.9204, 0.4167, 0.3291], ["Si", 0.6682, 0.0538, 0.418], ["Hf", 0.0069, 0.0086, 0.1335], ["O", 0.56, 0.0322, 0.5012], ["Si", 0.8792, 0.1251, 0.5424], ["O", 0.6371, 0.0142, 0.698], ["Si", 0.3342, 0.7651, 0.3628], ["O", 0.7656, 0.7637, 0.2387], ["O", 0.2918, 0.3508, 0.7438], ["O", 0.0593, 0.4418, 0.7767], ["Si", 0.5247, 0.7236, 0.5259], ["O", 0.3514, 0.975, 0.8445], ["O", 0.2026, 0.7808, 0.8962], ["Si", 0.6028, 0.2545, 0.104], ["O", 0.1848, 0.9403, 0.704], ["O", 0.7273, 0.8142, 0.945], ["O", 0.6867, 0.553, 0.1576], ["O", 0.3075, 0.1275, 0.6931], ["O", 0.6234, 0.3438, 0.2058], ["O", 0.22, 0.0841, 0.4351], ["O", 0.1203, 0.0009, 0.2548], ["Hf", 0.4381, 0.4626, 0.6996], ["O", 0.0499, 0.5547, 0.9684], ["O", 0.4815, 0.4494, 0.5339], ["Si", 0.0095, 0.6393, 0.0665], ["O", 0.4182, 0.6725, 0.6103], ["O", 0.6146, 0.4358, 0.7199], ["O", 0.2568, 0.6942, 0.4551], ["Si", 0.7353, 0.0965, 0.7529], ["O", 0.8586, 0.2602, 0.477], ["O", 0.6664, 0.187, 0.3791], ["Si", 0.7102, 0.2871, 0.4587], ["O", 0.8894, 0.9343, 0.0189]]}, "run_times": ["r²SCAN and HSE06 on the channel's crystal in our DFT code (8 atoms): 52 s on 16 vCPUs (AMD EPYC).", "melt, quench and vibrations of the glass with PET-MAD, 6 runs (105 atoms): 878 to 936 s each on 4 vCPUs (Intel Xeon).", "r²SCAN relaxation of the glass in our DFT code, 6 runs (105 atoms): 92 to 231 s each on 16 vCPUs (AMD EPYC, Intel Xeon).", "levels of the glass in our DFT code, once with HSE06 and twice with dielectric-dependent PBE0, 6 runs (105 atoms): 227 to 608 s each on 16 vCPUs (AMD EPYC, Intel Xeon).", "melt and quench of the insulator on the channel with PET-MAD, 10 runs (265 atoms): 1,218 to 4,780 s each on 16 vCPUs (AMD EPYC).", "r²SCAN relaxation of the stack in our DFT code, 10 runs (265 atoms): 267 to 689 s each on 16 vCPUs (AMD EPYC, Intel Xeon)."]}